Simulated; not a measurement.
{"formula": "Ti2RhPt", "space_group": "P4/mmm", "property": "plasma frequency and Fermi velocity", "method": {"name": "r²SCAN", "program": "The DFT code and BoltzTraP2 26.3.1", "known_error": "In our tests on 28 metals, its plasma frequencies missed the measured ones by 13% in the median and were mostly too high, most of all in the magnets Fe and FeSn, at 1.7 and 2.6 times the measured."}, "notes": ["BoltzTraP2 interpolated the bands from 2601 irreducible k-points. The sums over the Fermi surface are at 300 K, without spin–orbit coupling. The plasma frequency is Drude's, unscreened. All electrons are taken to have one mean free path λ, which isn't calculated. Correlations that make electrons heavier are left out.", "These are the figures of the magnetic order that is given, and can change much with that order.", "The remaining notes are on the crystal's structure and ground state.", "r²SCAN can give a metal moments that are too large, or that the real one lacks, and can choose the wrong order."], "structure": {"cell": {"a": 4.047, "c": 3.677}, "sites": [["Ti", "2e", 0, 0.5, 0.5], ["Rh", "1a", 0, 0, 0], ["Pt", "1c", 0.5, 0.5, 0]], "relaxed_in": "r²SCAN", "starting_structure": "a calculated one from the Alexandria database"}, "values": {"plasma_frequency_eV": 4.88, "rms_fermi_velocity_1e5_m_per_s": 4.37, "resistivity_times_mean_free_path_1e-16_ohm_m2": 10.1, "lowest_plasma_frequency_eV": 4.85, "highest_plasma_frequency_eV": 4.95, "resistivity_times_mean_free_path_along_best_axis_1e-16_ohm_m2": 9.78, "resistivity_times_mean_free_path_along_worst_axis_1e-16_ohm_m2": 10.7}, "ground_state": {"method": "r²SCAN", "program": "dft", "energy_above_hull_meV_per_atom": 19, "magnetic_order": "antiferromagnetic"}, "notes_on_the_results": {"notes": ["The plasma frequency is 4.85 eV in the ab plane and 4.95 along c, with a root mean square of 4.88. On their own k-mesh, these sums have 0.72 states per eV and atom at the Fermi level.", "The resistivity times λ is 9.78 × 10⁻¹⁶ Ω m² in the ab plane and 10.7 along c, with a harmonic mean of 10.1."]}, "run_times": {"this_property": ["r²SCAN single point with band energies, 14 runs (8 atoms, 1,728 k-points, spin-polarised): from 24 s (bands at 72 k-points) to 34 s (bands at 320 k-points) on 16 vCPUs (AMD EPYC), summing to 6.6 min.", "BoltzTraP2, band interpolation and Boltzmann transport, 5 runs (8 atoms, 22 bands): from 13 s (72 irreducible k-points) to 63 s (2,601 irreducible k-points) on 4 vCPUs (Intel Xeon), summing to 2.2 min.", "Together these used 1.9 vCPU-hours."]}}